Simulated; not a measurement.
{"formula": "CsAuCl4", "space_group": "C2/c", "property": "band gap", "method": {"name": "HSE06, without phonons or spin–orbit coupling, but for the values that name the coupling", "program": "dft", "known_error": "In our one test on a compound with trivalent Cu, Ag or Au, the mixed-valent AgO, HSE06's gap was a few tenths of an eV narrower than the measured one, though it often overstates other metals' gaps between d levels."}, "notes": ["If this gap lies between the filled and the empty d levels of Au, excitations within that shell can absorb light far below it.", "The change that spin–orbit coupling makes to the gap is from HSE06 made self-consistent with it.", "Coordinates of k are in the reciprocal axes of the conventional cell."], "caution": "The crystal's structure or ground state is in some doubt; see the notes after the results.", "values": {"band_gap_eV": 3.03, "gap_type": "indirect", "valence_top_at": "zone-boundary point k = (1, 0, 0)", "conduction_bottom_at": "zone-boundary point k = (0.5, 0.5, 0)", "least_direct_gap_eV": 3.08, "least_direct_gap_at": "zone-boundary point k = (0.5, 0.5, −0.5)", "band_gap_with_spin_orbit_eV": 3.02, "least_direct_gap_with_spin_orbit_eV": 3.07}, "structure": {"cell": {"a": 13.476, "b": 6.176, "c": 9.123, "beta": 107.97}, "sites": [["Cs", "4e", 0, 0.158, 0.25], ["Au", "4c", 0.25, 0.25, 0], ["Cl", "8f", 0.0782, 0.3471, 0.9414], ["Cl", "8f", 0.2172, 0.0507, 0.6283]], "relaxed_in": "r²SCAN+rVV10", "starting_structure": "a calculated one from the Materials Project"}, "ground_state": {"method": "r²SCAN+rVV10", "program": "dft", "energy_above_hull_meV_per_atom": 0, "band_gap_eV": 2.0, "band_gap_with_spin_orbit_eV": 1.97, "magnetic_order": "none"}, "notes_on_the_results": {"notes": ["In hindsight, the test on AgO probably shows no error of HSE06's.", "The remaining notes are on the crystal's structure and ground state.", "Learned potentials relaxed some other structures of this formula and put them higher, and DFT didn't calculate them, so one may still be lower."]}, "run_times": {"this_property": ["HSE06 single point with band energies, 2 runs (12 atoms): 18 s (15 k-points, bands at 3 k-points) and 23 s (30 k-points, bands at 4 k-points) on 16 vCPUs (AMD EPYC).", "HSE06+SOC single point with band energies (12 atoms, 15 k-points, bands at 3 k-points): 2.2 min on 16 vCPUs (AMD EPYC).", "Together these used 46 vCPU-minutes."]}}